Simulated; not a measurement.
{"formula": "NiPtTe3", "space_group": "R-3m", "property": "electric field gradients and quadrupole couplings", "method": {"name": "r²SCAN+rVV10", "program": "dft", "known_error": "These runs use's own PAW data, which differ from the ground state's."}, "notes": ["The gradients are for atoms at rest. Vzz is the tensor's principal value of largest size. A site's number counts its element's sites in the structure's order.", "Spin–orbit coupling is left out, which can move the gradients at and beside Pt and Te. In our tests it moved some heavy elements' by next to nothing, and Bi's in Bi₂Se₃ by over half.", "We haven't compared a gradient at Pt with measurement, so the known error doesn't cover it."], "caution": "Some of these results are doubtful; see the notes after them.", "structure": {"cell": {"a": 3.952, "c": 50.874}, "sites": [["Ni", "6c", 0, 0, 0.1563], ["Pt", "6c", 0, 0, 0.0534], ["Te", "6c", 0, 0, 0.252], ["Te", "6c", 0, 0, 0.3594], ["Te", "6c", 0, 0, 0.4683]], "relaxed_in": "r²SCAN+rVV10", "starting_structure": "a calculated one, made by putting other elements into a structure from the Materials Project or the Crystallography Open Database and relaxing it with the learned potential PET-OMat"}, "values": {"sites": {"Ni": {"Vzz_1e21_V_per_m2": null}, "Pt": {"Vzz_1e21_V_per_m2": 9.75, "asymmetry": 0.0, "Vzz_axis": "along c"}, "Te1": {"Vzz_1e21_V_per_m2": -2.16, "asymmetry": 0.0}, "Te2": {"Vzz_1e21_V_per_m2": 0.93, "asymmetry": 0.0}, "Te3": {"Vzz_1e21_V_per_m2": 11.5, "asymmetry": 0.0}}}, "ground_state": {"method": "r²SCAN+rVV10", "program": "dft", "energy_above_hull_meV_per_atom": 37, "magnetic_order": "none"}, "notes_on_the_results": {"notes": ["In 10²¹ V/m², Vzz comes out as +0.08 (asymmetry 0.00) at Ni. That isn't given as a value, since it changes much with the k-points.", "By Löwdin's projections in the DFT code, Pt's d orbitals hold 8.91 electrons, and dxy + dx²−y² − (dxz + dyz)/2 − dz² is −0.01, with z along the axis of Vzz. These counts move charge from anions to cations, so they compare only between sites with like neighbours, and to about 0.03 electron. A positive imbalance makes Vzz more positive, but uneven p orbitals, which aren't counted, often outweigh it.", "The gradient at Pt is what is left of large parts that cancel.", "At Te1, Te2 and Te3, a coarser mesh of k-points may change the gradient by up to a quarter, or by 0.04 × 10²¹ V/m² where it is small."]}, "run_times": {"this_property": ["r²SCAN+rVV10 single point with electric field gradients (10 atoms, 1,936 k-points): 2.3 min on 4 vCPUs (Intel Xeon).", "r²SCAN+rVV10 single point with electric field gradients on a coarser k-mesh as a check (10 atoms, 1,024 k-points): 2.2 min on 4 vCPUs (Intel Xeon).", "r²SCAN+rVV10 single point (10 atoms, 400 k-points): 39 s on 4 vCPUs (AMD EPYC).", "Together these used 21 vCPU-minutes."]}}